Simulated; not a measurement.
{"formula": "Ba2LaWO6", "space_group": "C2/m", "property": "electric field gradients and quadrupole couplings", "method": {"name": "r²SCAN+U (U = 3 eV on W)", "program": "dft", "known_error": "In our tests on 74 crystals, none a known magnet or with a U, 83 quadrupole couplings lay typically 10% from the measured ones, but small ones can be far off, and in four salts with nearly degenerate d orbitals Fe's Mössbauer splittings were mostly 1.6 to 3 times too large."}, "notes": ["The gradients are for atoms at rest. Vzz is the tensor's principal value of largest size. A coupling is the size of eQVzz/h, for the isotope's tabulated quadrupole moment Q (Stone, IAEA, INDC(NDS)-0833, 2021). A site's number counts its element's sites in the structure's order.", "Spin–orbit coupling is left out, which can move the gradients at and beside W. In our tests it moved some heavy elements' by next to nothing, and Bi's in Bi₂Se₃ by over half.", "We haven't compared a gradient at W with measurement, so the known error doesn't cover it.", "The gradients are those of the magnetic state, whose order, uneven filling of the orbitals or slight distortion can give a site a gradient or an asymmetry that the structure's symmetry forbids. Where it makes a site's atoms differ, the largest is given. An NQR line leaves out the hyperfine field of that order, which would split it.", "The remaining notes are on the crystal's structure and ground state.", "The gap in r²SCAN+U may be too narrow, but a U on Mo or W can also open a gap in a crystal that is really a metal.", "The magnetic orders were compared without spin–orbit coupling, which is strong on W, and can change which is lowest.", "r²SCAN+U can choose the wrong magnetic order, or give one to a crystal that really has none.", "A U can give moments to a compound with one d electron that really has none, as it does the metal SrVO₃, and VO₂, whose ions really pair."], "caution": "Some of these results are doubtful; see the notes after them.", "values": {"sites": {"Ba": {"Vzz_1e21_V_per_m2": -3.63, "asymmetry": 0.19, "isotope": "137Ba", "quadrupole_coupling_size_MHz": 20.7, "highest_NQR_line_MHz": 10.4}, "La": {"Vzz_1e21_V_per_m2": -6.5, "asymmetry": 0.76, "Vzz_axis": "at 44° to its shortest bond (to O)", "isotope": "139La", "quadrupole_coupling_size_MHz": 32.4, "highest_NQR_line_MHz": 6.51}, "W": {"Vzz_1e21_V_per_m2": 7.68, "asymmetry": 0.32}, "O1": {"Vzz_1e21_V_per_m2": -0.9, "asymmetry": 0.86, "isotope": "17O", "quadrupole_coupling_size_MHz": 0.557, "highest_NQR_line_MHz": 0.151}, "O2": {"Vzz_1e21_V_per_m2": 1.74, "asymmetry": 0.95, "isotope": "17O", "quadrupole_coupling_size_MHz": 1.08, "highest_NQR_line_MHz": 0.288}}}, "structure": {"cell": {"a": 10.447, "b": 6.116, "c": 6.171, "beta": 125.48}, "sites": [["Ba", "4i", 0.2473, 0, 0.7378], ["La", "2a", 0, 0, 0], ["W", "2d", 0, 0.5, 0.5], ["O", "4i", 0.2801, 0, 0.2124], ["O", "8j", 0.038, 0.2669, 0.3101]], "relaxed_in": "r²SCAN+U (U = 3 eV on W)", "starting_structure": "a calculated one from the Alexandria database"}, "ground_state": {"method": "r²SCAN+U", "program": "dft", "energy_above_hull_meV_per_atom": 29, "magnetic_order": "antiferromagnetic"}, "notes_on_the_results": {"notes": ["Where the asymmetry is near 1, Vzz's sign and axis say little.", "The remaining notes are on the crystal's structure and ground state.", "The lowest calculated mixture of competing phases rests on the fitted energy of W, with which that metal's compounds are usually off by 0.1 eV for each of its atoms, and seldom by over 0.3. Alloys and other metal-rich compounds of W are left out in r²SCAN+U, and one of them might lower the mixture.", "The electrons with a U may settle in several states, and this is the lowest that a search found in this cell."]}, "run_times": {"this_property": ["r²SCAN+U single point with electric field gradients (20 atoms, 108 k-points, spin-polarised): 46 s on 16 vCPUs (AMD EPYC)."]}}